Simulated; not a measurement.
{"reaction": "[Ge(OEt)2]2 → 2 Ge(OEt)2", "what": "Splitting the dimer of diethoxogermanium, in the gas", "ligands": {"OEt": "ethoxo"}, "about": "Each species is calculated as one uncharged molecule in vacuum, in its lowest form found, whatever its form in a real solid, liquid or vapour. Molecules are chosen to fill series, and some have never been made.", "series": ["Splitting the dimer of M(OEt)2, in the gas", "Splitting the dimer of GeZ2, in the gas"], "method": {"program": "The DFT code, in Gaussian basis sets, with all electrons and scalar relativity (X2C).", "structures": "Shapes, conformers and spins were searched with the learned potential OrbMol-v2. The lowest few of each spin were then relaxed in PBE0-D3(BJ), which also gave the harmonic vibrations. That used x2c-TZVPPall on C and H, and the energies' basis on other atoms.", "energies": "Single points on those structures, each with a search for lower electronic states, in x2c-TZVPPall (quadruple zeta from K on) with added diffuse functions, and with no counterpoise correction. Open shells are unrestricted, and so is a singlet where that lowers it. Each species has the spin that is lowest in ωB97M-V, which is the main method. ωB97M(2) is a double hybrid.", "CCSD(T)": "On restricted Hartree–Fock orbitals, in x2c-TZVPPall, plus MP2's change on going to x2c-QZVPPall with added diffuse functions. Hf to Hg instead have cc-pwCVTZ-PP and cc-pwCVQZ-PP, with core potentials. The valence is correlated, with any shells just under it, and the rest is frozen. It isn't extrapolated to a complete basis.", "thermal_terms": "An ideal gas at 1 bar, of rigid rotors with PBE0-D3(BJ)'s unscaled harmonic vibrations. The entropy of modes under about 100 cm⁻¹ is damped by Grimme's formula. Only one conformer counts, so entropies and free energies of floppy molecules are rough. All the methods share these terms, and the spin–orbit shift.", "charges_and_bond_orders": "Intrinsic charges and spin populations come from the DFT code's own form of intrinsic atomic orbitals, and bond orders are Wiberg–Mayer indices in similar orbitals.", "spin_orbit_coupling": "Only degenerate radicals' first-order lowering is counted, from their PBE0 orbitals, or for a free atom from the DFT code's built-in PBE atom."}, "check_against_measurements": "This reaction counts as unchecked, as the check had too few cases like it. On 20 measured enthalpies of splitting dimers (halides of Li, Na, K, Al, Ga, In, Sn and Fe, and Al2Me6), ωB97M-V is off by a mean of 5 kJ/mol (3.1%), and passes the marks that were set beforehand.", "check_of_the_search": "Of 139 random reactions that were searched again, with 2.5 times the effort and other random starts, 0 of 263 species and 2 of 32 saddles came out over 4 kJ/mol lower. The largest fall in a barrier was 41 kJ/mol (13%). The reaction enthalpies moved by a mean of 0.1 kJ/mol (0.04%). That leaves out 1 whose repeat hadn't ended.", "products_less_reactants": {"enthalpy_at_298_K_kJ_per_mol": {"ωB97M-V": 110.9, "PBE0-D3(BJ)": 105.4, "r²SCAN-D4": 104.9, "ωB97M(2)": 106.1, "CCSD(T)": 107.8}, "agreement": "The 5 values agree on its sign. They span 6 kJ/mol, or 5% of ωB97M-V's.", "its_parts_kJ_per_mol": {"ωB97M-V electronic energy": 115.3, "spin–orbit shift": 0.0, "PBE0-D3(BJ) zero-point energy": -3.3, "heating to 298 K": -1.1}, "PBE0-D3(BJ)_entropy_at_298_K_J_per_mol_K": 200, "ωB97M-V_Gibbs_energy_at_1_bar_kJ_per_mol": {"298 K": 51, "500 K": 9, "700 K": -31}, "D3(BJ)_dispersion's_part_of_PBE0's_value_kJ_per_mol": 28.0}, "ceilings_on_the_rate": {"method": "A rough ceiling, as no path was searched: the equilibrium constant, times the rate at which the two products would rejoin if every collision of hard spheres 5 Å across did so, and at most kT/h. A barrier to rejoining, a change of spin or the need to line up makes the real rate lower, perhaps by powers of ten. It's the forward rate alone, in the high-pressure limit, so a small molecule at a reactor's pressure can be far slower, and a surface far faster. The rates aren't checked against measurements, and an error of 10 kJ/mol changes one 8-fold at 300 °C. The methods share their entropies, whose error can be tenfold too, and isn't in the spread.", "200 °C": {"log10_of_the_rate_per_s": {"ωB97M-V": 7.7, "PBE0-D3(BJ)": 8.3, "r²SCAN-D4": 8.3, "ωB97M(2)": 8.2, "CCSD(T)": 8.0}, "spread_across_methods_in_powers_of_ten": 0.7, "in_ωB97M-V": {"set_by": "the products' parting", "ΔH_kJ_per_mol": 108, "log10_of_the_prefactor_of_exp(−ΔH/RT)_per_s": 19.6}}, "300 °C": {"log10_of_the_rate_per_s": {"ωB97M-V": 9.8, "PBE0-D3(BJ)": 10.3, "r²SCAN-D4": 10.3, "ωB97M(2)": 10.2, "CCSD(T)": 10.1}, "spread_across_methods_in_powers_of_ten": 0.5, "in_ωB97M-V": {"set_by": "the products' parting", "ΔH_kJ_per_mol": 106, "log10_of_the_prefactor_of_exp(−ΔH/RT)_per_s": 19.5}}, "400 °C": {"log10_of_the_rate_per_s": {"ωB97M-V": 11.3, "PBE0-D3(BJ)": 11.7, "r²SCAN-D4": 11.7, "ωB97M(2)": 11.6, "CCSD(T)": 11.5}, "spread_across_methods_in_powers_of_ten": 0.5, "in_ωB97M-V": {"set_by": "the products' parting", "ΔH_kJ_per_mol": 105, "log10_of_the_prefactor_of_exp(−ΔH/RT)_per_s": 19.4}}}, "species": [{"species": "[Ge(OEt)2]2", "name": "diethoxogermanium dimer", "formula": "C8H20Ge2O4", "spin": "singlet", "starts_relaxed": {"by the learned potential": 80, "by DFT, until clearly higher": 3}, "in_PBE0-D3(BJ)": {"bonds_to_the_centre": [{"ligand": "OEt", "count": 1, "binds": "bridging", "distances_Å": {"Ge–O": [1.987, 2.009]}, "sum_of_those_bonds'_orders": 1.01, "ligand's_intrinsic_charge_e": -0.35}, {"ligand": "OEt", "count": 2, "distances_Å": {"Ge–O": 1.791}, "bond_order": 0.88, "relaxed_force_constant_N_per_m": 311, "ligand's_intrinsic_charge_e": -0.43}, {"ligand": "OEt", "count": 1, "binds": "bridging", "distances_Å": {"Ge–O": [1.976, 2.006]}, "sum_of_those_bonds'_orders": 1.02, "ligand's_intrinsic_charge_e": -0.35}], "angles_degrees": {"O–Ge–O": [75, 95, 99]}, "distance_between_the_centres_Å": 3.173, "bond_order_between_the_centres": 0.04, "centre's_charge_e": {"intrinsic": 0.79, "Bader": 1.33}, "dipole_moment_D": 0.18, "highest_filled_level_eV": -6.61, "orbital_gap_eV": 5.66, "zero_point_energy_kJ_per_mol": 742.0, "entropy_at_298_K_J_per_mol_K": 629, "strongest_harmonic_infrared_bands_[cm⁻¹,km/mol]": [[488, 246], [1088, 363], [1102, 142], [1135, 237], [3129, 140]], "atoms_Å": "Ge 0.000 0.000 0.000; C 1.628 1.478 3.305; C 0.282 1.026 2.791; O 0.105 1.379 1.426; H 1.734 1.221 4.361; H 1.737 2.559 3.203; H 2.437 0.998 2.753; H -0.529 1.474 3.374; H 0.181 -0.062 2.885; C 3.145 2.069 -0.465; C 1.859 1.830 -1.224; O 1.378 0.523 -1.018; H 3.895 1.327 -0.742; H 3.541 3.063 -0.685; H 2.971 2.000 0.610; H 1.114 2.581 -0.929; H 2.030 1.960 -2.299; Ge -1.151 2.834 0.842; C -2.896 1.323 -2.333; C -1.514 1.784 -1.939; O -1.237 1.467 -0.584; H -3.098 1.573 -3.376; H -2.990 0.242 -2.216; H -3.655 1.801 -1.711; H -0.749 1.317 -2.568; H -1.416 2.868 -2.070; C -4.196 0.910 2.874; C -3.081 0.971 1.857; O -2.553 2.276 1.812; H -3.826 1.171 3.867; H -4.623 -0.094 2.916; H -4.988 1.613 2.612; H -3.456 0.682 0.869; H -2.299 0.244 2.120"}}, {"species": "Ge(OEt)2", "name": "diethoxogermanium", "formula": "C4H10GeO2", "spin": "singlet", "spins_tried": ["singlet", "triplet"], "starts_relaxed": {"by the learned potential": 38, "by DFT, until clearly higher": 6}, "in_PBE0-D3(BJ)": {"bonds_to_the_centre": [{"ligand": "OEt", "count": 1, "distances_Å": {"Ge–O": 1.794}, "bond_order": 0.9, "relaxed_force_constant_N_per_m": 332, "ligand's_intrinsic_charge_e": -0.42}, {"ligand": "OEt", "count": 1, "distances_Å": {"Ge–O": 1.769}, "bond_order": 0.97, "relaxed_force_constant_N_per_m": 366, "ligand's_intrinsic_charge_e": -0.39}], "angles_degrees": {"O–Ge–O": [98]}, "centre's_charge_e": {"intrinsic": 0.81, "Bader": 1.27}, "dipole_moment_D": 1.47, "highest_filled_level_eV": -7.41, "orbital_gap_eV": 5.9, "zero_point_energy_kJ_per_mol": 369.3, "entropy_at_298_K_J_per_mol_K": 414, "strongest_harmonic_infrared_bands_[cm⁻¹,km/mol]": [[603, 123], [1095, 153], [1126, 147], [1136, 91], [3044, 125]], "atoms_Å": "Ge 0.000 0.000 0.000; C -2.214 -3.106 0.056; C -1.806 -1.929 0.912; O -0.453 -1.594 0.686; H -1.565 -3.961 0.254; H -3.245 -3.397 0.267; H -2.137 -2.858 -1.004; H -2.466 -1.072 0.708; H -1.925 -2.174 1.972; C 2.576 -2.399 -0.752; C 2.458 -1.403 0.379; O 1.752 -0.243 -0.028; H 1.589 -2.765 -1.042; H 3.179 -3.256 -0.442; H 3.049 -1.940 -1.621; H 1.964 -1.868 1.237; H 3.450 -1.071 0.698"}}], "notes_on_the_results": {"remarks": ["The dimer is bridged by 2 OEt."]}, "run_times": ["search over shapes, conformers and spins, with the learned potential OrbMol-v2, 2 runs (17 to 34 atoms): 93 to 681 s each on 4 vCPUs (AMD EPYC).", "PBE0-D3(BJ) relaxations and vibrations, in the DFT code (34 atoms): 786 s on 16 vCPUs (AMD EPYC).", "single points in four functionals, with PBE0's charges and bond orders, in the DFT code (34 atoms): 226 s on 16 vCPUs (AMD EPYC).", "PBE0-D3(BJ) relaxations and vibrations, in the DFT code (17 atoms): 242 s on 8 vCPUs (AMD EPYC).", "single points in four functionals, with PBE0's charges and bond orders, in the DFT code (17 atoms): 94 s on 8 vCPUs (AMD EPYC).", "CCSD(T) in a triple-zeta basis, and MP2 in a quadruple-zeta one, in the DFT code (34 atoms): 89 s on one H200.", "CCSD(T) in a triple-zeta basis, and MP2 in a quadruple-zeta one, in the DFT code (17 atoms): 247 s on 16 vCPUs (AMD EPYC)."]}